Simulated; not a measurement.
{"material": "amorphous SiO₂/largely crystalline HfO₂ with an oxide layer of 50% Mg and 50% Ti", "family": "dipole layers between amorphous silica and largely crystalline hafnia", "design": {"dopant": "Mg", "codopant": "Ti", "share": 50}, "added_cations_1e14_per_cm2": {"Mg": 3.63, "Ti": 3.63}, "method": "Learned potentials made this structure. NEP89 quenched the two films, and PET-MAD relaxed them, and then, with every mass set to 25 u, melted the middle of the stack at 5000 K, held it at 3200 K for 4.5 ps, cooled it to 1400 K in 9 ps and then to 100 K, and relaxed it. r²SCAN at 500 eV (PAW, Γ point, dipole correction) then relaxed it for up to 12 steps, towards 0.12 eV/Å. Atoms tagged 0 stayed where the potentials put them, and those tagged 2 moved as one body. The undoped stacks' and crystalline oxides' values were calculated beforehand in the DFT code, with the same PAW files. A threshold shift is the vacuum step of a blank, which is the same stack with a layer of HfO₂, less this stack's.", "check_against_measurements": "This method missed its check: for six elements, differences between mean shifts were 0.32 V off, where 0.25 was allowed and predicting no change gives 0.44. That supports a large change's direction, and not its size. The other quantities are unchecked. Measured with Ti alone, in other stacks: about +0.25 V for 1 nm of its oxide (Maeng et al., Applied Physics Letters 96, 082905, 2010).", "limits": "There is no silicon channel, gate metal or fixed charge, and the layer was put at the interface by hand. The potentials have no explicit long-range electrostatics. PET-MAD's energies favour large dipoles more than r²SCAN's do, so it probably exaggerates differences between layers. The slab's free faces can set its gap. The melt's height is fixed by an assumed volume for each oxide, which the added thickness mostly repeats.", "note": "This is one small glass. Its step scatters from glass to glass by 0.6 to 1.2 V, depending on the layer, so only the mean of many is a prediction. A state's shares are as the DFT code divides it among the atoms, and another division would give other shares.", "zero_of_the_shifts": "The blank only adds HfO₂ to HfO₂, which should shift nothing, yet its vacuum step lies 0.26 ± 0.05 V from that of the stack with no layer, for an unknown cause. So the zero of these shifts is unsure by about that much, and those from the blank were mostly more negative than the measured ones. This layer's mean shift is negative from the blank and positive from the stack with no layer, so the calculation doesn't show which way it moves a threshold.", "threshold_shift_of_all_cells_V": {"mean": -0.203, "standard_error": 0.084, "cells": 128, "mean_from_the_stack_with_no_layer": 0.062}, "r2SCAN": {"vacuum_step_hafnia_less_silica_eV": -2.288, "slab_gap_eV": 2.69, "highest_filled_state_shares": {"O": 0.94, "Si": 0.04, "Hf": 0.0, "Ti": 0.0, "Mg": 0.01}, "lowest_empty_state_shares": {"O": 0.2, "Si": 0.0, "Hf": 0.04, "Ti": 0.76, "Mg": 0.0}, "threshold_shift_V": 1.521, "largest_force_left_eV_per_angstrom": 0.069, "dopants": {"Mg": {"effective_coordination_number": 4.34, "oxygen_bond_angstrom": 2.028, "share_of_its_oxygens_on_Si": 0.56, "share_of_its_oxygens_on_Hf": 0.56}, "Ti": {"effective_coordination_number": 3.77, "oxygen_bond_angstrom": 1.849, "share_of_its_oxygens_on_Si": 0.15, "share_of_its_oxygens_on_Hf": 0.62}}, "Si_O_Si_bridges": 42, "oxygens_on_one_Si": 12, "O_O_bonds": 0}, "structure_from_the_learned_potentials": {"cell_angstrom": [10.5, 10.5, 29.0], "elements": "O Si Si O O Si Si O O Si O O O O O O Si Si O O O O O Si O O O O O Si O O Si Si Si O O O O O Si O Si O O Si O Si O O O O O O Si Si Si O Si O Si O O O O O Si Si Si O O O O O Hf O O O O O Hf O Hf O Hf O O O O Hf O O O O O Hf O Hf Hf O Hf O O Hf Hf O O O O Hf O O Hf O O Hf Hf O Hf Hf O Hf Hf O O O Hf O O O O Hf O Hf O O Hf Hf O O O O O O Ti Ti Ti O O Ti O Mg O O O O O O O Mg O Mg O Mg", "tags": "10001001011011011111001100001111101001110010110010011001110010110010011122221221212122121122222112222121121211221221121211111121211221122211111111111111111111111111", "positions_angstrom": [[0.384, 4.008, 10.544], [0.858, 0.258, 6.796], [0.683, 7.931, 6.448], [0.767, 7.976, 8.078], [4.775, 5.353, 12.927], [5.648, 7.048, 6.702], [1.409, 3.101, 6.861], [3.024, 7.645, 14.91], [6.904, 7.275, 5.65], [3.171, 1.243, 14.596], [1.001, 8.283, 12.248], [8.52, 2.298, 8.323], [4.007, 2.314, 13.693], [7.876, 1.671, 13.753], [2.857, 6.079, 8.167], [1.587, 1.242, 14.101], [4.19, 8.774, 14.889], [8.184, 0.19, 13.257], [8.864, 7.77, 11.724], [2.227, 8.933, 10.108], [10.346, 3.455, 6.602], [1.143, 9.414, 5.914], [3.378, 1.694, 16.166], [10.074, 8.906, 11.73], [4.306, 6.373, 6.046], [8.108, 4.556, 7.102], [7.948, 8.412, 7.734], [8.141, 2.042, 5.85], [9.62, 10.196, 12.61], [7.676, 2.59, 9.688], [8.849, 5.142, 11.85], [2.026, 6.435, 10.658], [4.908, 6.443, 11.8], [8.178, 8.204, 6.114], [6.138, 0.086, 10.853], [1.36, 10.481, 8.318], [1.685, 6.778, 5.92], [1.939, 1.898, 10.956], [6.381, 9.402, 9.74], [3.816, 7.729, 12.045], [8.206, 0.493, 6.404], [6.148, 6.028, 7.85], [9.709, 3.759, 11.625], [6.993, 0.261, 7.498], [3.644, 10.206, 14.351], [2.329, 7.881, 11.336], [1.627, 2.932, 8.448], [8.802, 3.104, 6.927], [10.146, 9.337, 10.16], [5.395, 8.51, 7.432], [6.852, 3.969, 9.353], [8.665, 2.718, 10.958], [4.6, 6.095, 10.235], [9.749, 0.4, 6.918], [2.838, 5.842, 6.573], [1.698, 3.149, 10.048], [8.114, 6.405, 11.14], [6.573, 6.845, 11.692], [6.639, 9.308, 8.167], [1.596, 1.596, 6.228], [0.483, 2.444, 14.315], [2.412, 4.269, 6.288], [4.678, 0.274, 11.347], [6.672, 1.432, 10.114], [9.667, 7.594, 5.924], [8.064, 9.692, 5.409], [3.122, 5.672, 9.724], [0.899, 9.18, 9.169], [7.376, 5.182, 8.419], [8.156, 6.149, 9.528], [10.3, 3.14, 13.01], [3.017, 4.118, 10.111], [4.614, 6.6, 21.78], [4.284, 8.349, 23.591], [3.135, 10.1, 23.165], [7.093, 4.85, 23.544], [6.029, 4.777, 19.916], [9.537, 8.353, 23.588], [7.135, 10.103, 21.585], [0.27, 8.015, 16.103], [0.472, 1.35, 22.058], [8.405, 4.999, 18.974], [5.728, 4.849, 22.066], [8.406, 8.274, 19.395], [3.138, 3.099, 23.162], [1.84, 4.855, 23.541], [5.68, 8.431, 14.372], [7.141, 6.594, 21.583], [3.522, 2.845, 18.374], [7.47, 10.171, 19.481], [4.611, 3.1, 21.772], [4.61, 10.103, 21.78], [9.862, 6.603, 21.775], [1.839, 1.35, 23.531], [9.536, 4.855, 23.591], [1.87, 10.029, 19.485], [8.009, 6.666, 14.147], [8.391, 6.6, 23.168], [5.726, 1.352, 22.07], [9.534, 1.346, 23.586], [8.39, 3.101, 23.173], [4.688, 9.031, 16.446], [1.886, 3.104, 21.578], [1.928, 3.245, 19.535], [4.741, 4.685, 18.235], [7.142, 3.1, 21.587], [3.134, 5.125, 19.343], [9.862, 3.104, 21.783], [1.111, 1.405, 19.937], [6.862, 9.374, 16.157], [9.856, 10.1, 21.77], [7.095, 8.35, 23.537], [7.8, 2.488, 15.646], [1.886, 10.097, 21.578], [1.89, 6.6, 21.578], [7.45, 2.998, 19.327], [7.148, 6.646, 19.427], [4.28, 1.354, 23.591], [4.481, 8.505, 18.479], [3.138, 6.599, 23.166], [8.479, 10.044, 17.435], [4.91, 1.314, 17.682], [1.761, 6.683, 19.441], [0.812, 3.176, 17.806], [0.672, 4.808, 19.932], [0.55, 10.177, 17.975], [0.477, 4.854, 22.064], [3.124, 8.283, 19.933], [1.843, 8.352, 23.535], [8.602, 2.85, 17.561], [1.556, 5.344, 16.785], [8.389, 10.099, 23.167], [7.092, 1.354, 23.546], [9.855, 8.551, 17.859], [5.928, 8.327, 19.984], [4.282, 4.846, 23.586], [0.476, 8.354, 22.06], [5.724, 8.351, 22.066], [3.588, 10.478, 18.567], [6.024, 1.385, 19.787], [6.395, 1.069, 16.144], [8.633, 1.3, 19.56], [5.476, 6.598, 18.135], [10.456, 6.567, 18.305], [7.804, 5.949, 15.625], [2.361, 3.672, 16.486], [10.002, 4.797, 17.852], [0.585, 8.415, 19.874], [9.868, 2.053, 15.428], [1.772, 7.095, 16.14], [7.112, 10.117, 12.126], [4.895, 4.098, 14.348], [6.035, 9.973, 18.085], [7.973, 9.64, 14.49], [2.614, 7.607, 17.689], [6.015, 3.105, 17.857], [6.841, 4.232, 15.266], [9.357, 5.13, 16.23], [1.542, 3.559, 14.926], [3.564, 1.665, 11.837], [4.025, 4.472, 16.258], [7.169, 8.166, 13.157], [7.644, 7.517, 16.784], [9.935, 1.357, 17.834]]}, "structure_after_r2SCAN": {"cell_angstrom": [10.5, 10.5, 29.0], "elements": "O Si Si O O Si Si O O Si O O O O O O Si Si O O O O O Si O O O O O Si O O Si Si Si O O O O O Si O Si O O Si O Si O O O O O O Si Si Si O Si O Si O O O O O Si Si Si O O O O O Hf O O O O O Hf O Hf O Hf O O O O Hf O O O O O Hf O Hf Hf O Hf O O Hf Hf O O O O Hf O O Hf O O Hf Hf O Hf Hf O Hf Hf O O O Hf O O O O Hf O Hf O O Hf Hf O O O O O O Ti Ti Ti O O Ti O Mg O O O O O O O Mg O Mg O Mg", "tags": "10001001011011011111001100001111101001110010110010011001110010110010011122221221212122121122222112222121121211221221121211111121211221122211111111111111111111111111", "positions_angstrom": [[0.326, 4.023, 10.513], [0.858, 0.258, 6.796], [0.683, 7.931, 6.448], [0.767, 7.976, 8.078], [4.737, 5.378, 12.869], [5.648, 7.048, 6.702], [1.409, 3.101, 6.861], [2.891, 7.676, 14.751], [6.904, 7.275, 5.65], [3.038, 1.262, 14.457], [0.983, 8.286, 12.235], [8.52, 2.298, 8.323], [3.869, 2.337, 13.559], [7.801, 1.695, 13.651], [2.857, 6.079, 8.167], [1.44, 1.228, 14.047], [4.055, 8.806, 14.725], [8.138, 0.209, 13.19], [8.847, 7.776, 11.706], [2.224, 8.93, 10.098], [10.346, 3.455, 6.602], [1.143, 9.414, 5.914], [3.248, 1.734, 16.019], [10.058, 8.91, 11.712], [4.306, 6.373, 6.046], [8.108, 4.556, 7.102], [7.948, 8.412, 7.734], [8.141, 2.042, 5.85], [9.581, 10.196, 12.591], [7.649, 2.579, 9.664], [8.789, 5.14, 11.833], [2.015, 6.433, 10.661], [4.89, 6.46, 11.744], [8.178, 8.204, 6.114], [6.094, 0.088, 10.8], [1.36, 10.481, 8.318], [1.685, 6.778, 5.92], [1.853, 1.89, 10.946], [6.38, 9.381, 9.736], [3.814, 7.75, 12.005], [8.206, 0.493, 6.404], [6.148, 6.028, 7.85], [9.642, 3.762, 11.579], [6.993, 0.261, 7.498], [3.522, 10.236, 14.177], [2.314, 7.886, 11.323], [1.627, 2.932, 8.448], [8.802, 3.104, 6.927], [10.138, 9.345, 10.15], [5.395, 8.51, 7.432], [6.852, 3.969, 9.353], [8.623, 2.693, 10.939], [4.58, 6.081, 10.197], [9.749, 0.4, 6.918], [2.838, 5.842, 6.573], [1.641, 3.15, 10.042], [8.094, 6.418, 11.114], [6.548, 6.859, 11.633], [6.639, 9.308, 8.167], [1.596, 1.596, 6.228], [0.35, 2.427, 14.255], [2.412, 4.269, 6.288], [4.625, 0.261, 11.269], [6.622, 1.436, 10.072], [9.667, 7.594, 5.924], [8.064, 9.692, 5.409], [3.094, 5.657, 9.717], [0.899, 9.18, 9.169], [7.376, 5.182, 8.419], [8.169, 6.151, 9.509], [10.18, 3.132, 12.969], [2.973, 4.109, 10.141], [4.41, 6.709, 21.599], [4.08, 8.458, 23.41], [2.931, 10.209, 22.984], [6.889, 4.959, 23.364], [5.832, 4.886, 19.746], [9.333, 8.462, 23.407], [6.931, 10.212, 21.404], [0.109, 8.102, 15.941], [0.268, 1.459, 21.878], [8.202, 5.1, 18.8], [5.524, 4.958, 21.886], [8.218, 8.381, 19.238], [2.934, 3.208, 22.982], [1.636, 4.964, 23.36], [5.57, 8.47, 14.26], [6.937, 6.703, 21.402], [3.31, 2.947, 18.204], [7.288, 10.275, 19.314], [4.407, 3.209, 21.591], [4.406, 10.212, 21.6], [9.658, 6.712, 21.594], [1.635, 1.459, 23.35], [9.332, 4.964, 23.411], [1.666, 10.138, 19.301], [7.882, 6.719, 14.066], [8.187, 6.709, 22.987], [5.522, 1.461, 21.889], [9.33, 1.455, 23.406], [8.186, 3.21, 22.992], [4.514, 9.092, 16.288], [1.682, 3.213, 21.398], [1.718, 3.343, 19.36], [4.54, 4.786, 18.092], [6.938, 3.209, 21.406], [2.927, 5.22, 19.196], [9.658, 3.213, 21.602], [0.91, 1.505, 19.767], [6.678, 9.432, 16.029], [9.652, 10.209, 21.589], [6.891, 8.459, 23.356], [7.637, 2.544, 15.5], [1.682, 10.206, 21.397], [1.686, 6.708, 21.398], [7.251, 3.104, 19.157], [6.96, 6.766, 19.222], [4.076, 1.463, 23.41], [4.276, 8.601, 18.315], [2.934, 6.708, 22.985], [8.288, 10.135, 17.283], [4.732, 1.399, 17.531], [1.566, 6.783, 19.261], [0.612, 3.267, 17.642], [0.457, 4.906, 19.75], [0.366, 10.274, 17.784], [0.273, 4.963, 21.883], [2.912, 8.382, 19.759], [1.639, 8.461, 23.354], [8.391, 2.931, 17.402], [1.386, 5.42, 16.649], [8.185, 10.208, 22.986], [6.888, 1.463, 23.365], [9.672, 8.648, 17.68], [5.725, 8.419, 19.808], [4.078, 4.955, 23.405], [0.272, 8.462, 21.879], [5.52, 8.46, 21.886], [3.393, 10.565, 18.402], [5.819, 1.486, 19.619], [6.224, 1.146, 15.999], [8.427, 1.408, 19.406], [5.275, 6.689, 17.951], [10.259, 6.666, 18.129], [7.608, 5.998, 15.525], [2.202, 3.746, 16.359], [9.828, 4.893, 17.703], [0.382, 8.52, 19.689], [9.739, 2.047, 15.381], [1.6, 7.164, 15.963], [7.072, 10.127, 12.069], [4.74, 4.102, 14.248], [5.841, 10.063, 17.93], [7.871, 9.674, 14.424], [2.427, 7.682, 17.517], [5.806, 3.207, 17.707], [6.678, 4.274, 15.134], [9.176, 5.189, 16.077], [1.393, 3.58, 14.812], [3.551, 1.703, 11.691], [3.857, 4.55, 16.108], [7.094, 8.225, 13.064], [7.478, 7.573, 16.701], [9.756, 1.452, 17.581]]}, "run_times": ["melt and quench of 2 cells with the learned potential PET-MAD, 64 runs (164 atoms): 3,174 to 5,339 s each on 4 vCPUs (AMD EPYC, Intel Xeon).", "r²SCAN relaxation, 128 runs (164 atoms): 105 to 850 s each on 16 vCPUs (AMD EPYC, Intel Xeon).", "HSE06 single point, 4 runs (164 atoms): 424 to 1,184 s each on 16 vCPUs (AMD EPYC, Intel Xeon)."]}